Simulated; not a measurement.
{"formula": "Sr2Pt3AuAs4", "space_group": "P-4m2", "property": "Bader charges", "method": {"name": "r²SCAN, with Bader's analysis of the density", "program": "our DFT code", "known_error": "In our tests on over 100 crystals, our DFT code's and VASP's mean charges of an element differed by 0.01 e in the median, and by about 0.3 e at most, in perchlorates, where our DFT code's match a calculation with all the electrons."}, "notes": ["Sites are numbered by element in the order of the structure's list, and are given only where an element's atoms differ by 0.05 e or more.", "A Bader charge is not an oxidation state: in a salt it's usually smaller, and in an alloy it also counts how the atoms share the space.", "Our own script averages the atoms' charges, and gives any maximum of the density on a bond between two like atoms of a non-metal or metalloid to those atoms.", "Electrons between the atoms, as in an electride, count as an atom's unless the density has a maximum there.", "The values leave out spin–orbit coupling."], "structure": {"cell": {"a": 4.495, "c": 10.112}, "sites": [["Sr", "2g", 0, 0.5, 0.2512], ["Pt", "1a", 0, 0, 0], ["Pt", "2g", 0, 0.5, 0.6148], ["Au", "1b", 0.5, 0.5, 0], ["As", "1c", 0.5, 0.5, 0.5], ["As", "1d", 0, 0, 0.5], ["As", "2g", 0, 0.5, 0.8605]], "relaxed_in": "r²SCAN", "starting_structure": "a calculated one from the Alexandria database"}, "values": {"mean_charges_e": {"Sr": 1.45, "Pt": -0.72, "Au": -0.39, "As": -0.09}, "charges_of_unlike_sites_e": {"Pt1": -0.61, "Pt2": -0.78, "As1": 0.0, "As2": 0.0, "As3": -0.18}, "mean_basin_volumes_Å3": {"Sr": 18.0, "Pt": 23.1, "Au": 22.2, "As": 19.2}}, "ground_state": {"method": "r²SCAN", "program": "our DFT code", "energy_above_hull_meV_per_atom": 107, "magnetic_order": "none"}, "run_times": {"this_property": ["Our DFT code, r²SCAN single point with Bader charges (10 atoms, 432 k-points): 52 s on 4 vCPUs (Intel Xeon)."]}}